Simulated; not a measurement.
{"formula": "C5H9N3", "space_group": "P2_1/c", "property": "spin–orbit splittings at the band edges", "method": {"name": "r²SCAN with spin–orbit coupling", "program": "dft", "known_error": "In our tests on 11 semiconductors with no atom heavier than tellurium, r²SCAN's split-off energies were typically 5% under the measured ones (in Carrier and Wei, arXiv:cond-mat/0403409), while its gaps are usually too narrow, and its spin splittings have had only one test against measurement (Sakano et al., arXiv:1205.3005)."}, "notes": ["The bands, and so the gap, were made self-consistent with spin–orbit coupling, with no atom moved.", "The crystal has an inversion, which with time reversal keeps every level twofold, so no band's spins are split.", "Coordinates of k are in the reciprocal axes of the conventional cell.", "The remaining notes are on the crystal's structure and ground state.", "In a crystal of molecules, the gap in r²SCAN+rVV10 was typically 35 to 45% narrower than by G₀W₀ in our tests."], "values": {"r²SCAN_gap_without_the_coupling_eV": 5.06, "r²SCAN_gap_with_the_coupling_eV": 5.06, "valence_top_at": "near k = (0.17, 0, 0.33)", "conduction_bottom_at": "near k = (0, 0.17, 0)", "valence_spin_splitting_meV": 0, "valence_spin_splitting_coefficient_α_eV_Å": 0, "conduction_spin_splitting_meV": 0, "conduction_spin_splitting_coefficient_α_eV_Å": 0}, "structure": {"cell": {"a": 6.93, "b": 10.119, "c": 7.235, "beta": 100.66}, "sites": [["C", "4e", 0.0424, 0.0938, 0.284], ["C", "4e", 0.059, 0.2464, 0.2888], ["C", "4e", 0.3541, 0.1469, 0.3638], ["C", "4e", 0.3863, 0.127, 0.8712], ["C", "4e", 0.4097, 0.6921, 0.5691], ["H", "4e", -0.0015, 0.0585, 0.1384], ["H", "4e", 0.0339, 0.7042, 0.8294], ["H", "4e", 0.0248, 0.2126, 0.9195], ["H", "4e", 0.0668, 0.5574, 0.1369], ["H", "4e", 0.3136, 0.6665, 0.6677], ["H", "4e", 0.33, 0.0896, 0.9938], ["H", "4e", 0.3394, 0.6605, 0.4283], ["H", "4e", 0.366, 0.5967, -0.0089], ["H", "4e", 0.3892, 0.0466, 0.7713], ["N", "4e", 0.2407, 0.4549, 0.8658], ["N", "4e", 0.267, 0.2375, 0.786], ["N", "4e", 0.4534, 0.6662, 0.0722]], "relaxed_in": "r²SCAN+rVV10", "starting_structure": "a measured one from the Crystallography Open Database"}, "ground_state": {"method": "r²SCAN+rVV10", "program": "dft", "energy_above_hull_meV_per_atom": 167, "magnetic_order": "none"}, "notes_on_the_results": {"notes": ["Without the coupling, neither edge is a threefold level that lies clear of the other bands, so no split-off energy is given.", "The remaining notes are on the crystal's structure and ground state.", "Its volume ends 8% smaller than in the measured structure from which it began. The calculation leaves out thermal and zero-point expansion.", "Another structure of this formula, in space group P2_12_12_1, made of separate C₅H₉N₃ molecules whose atoms are bonded differently, lies 31 meV per atom below the crystal."]}, "run_times": {"this_property": ["r²SCAN single point, 2 runs (68 atoms): 6 s (24 k-points) and 15 s (90 k-points) on 16 vCPUs (AMD EPYC).", "r²SCAN single point with band energies, 3 runs (68 atoms, 24 k-points): from 7 s (bands at 11 k-points) to 17 s (bands at 70 k-points) on 16 vCPUs (AMD EPYC), summing to 35 s.", "r²SCAN+SOC single point with band energies (68 atoms, 24 k-points, with a search for the band edges over many further k-points): 19 s on 16 vCPUs (AMD EPYC).", "Together these used 20 vCPU-minutes."]}}